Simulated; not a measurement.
{"formula": "In2ZrF11", "space_group": "Ibam", "property": "vacancy", "of": {"defect": "F vacancy", "charge": 0}, "method": {"name": "r²SCAN supercell, relaxed in a fixed cell", "program": "dft", "known_error": "In 25 pure metals the vacancy's energy was 0.3 eV from the measured one on average and up to 1.1 eV off, and five vacancies other than O's in compounds with a gap were 0.2 to 1.1 eV too low; no alloy or metallic compound was checked, and of magnetic compounds only two oxides, whose O vacancies were 0.3 and 0.9 eV too high."}, "notes": ["Only the neutral defect was calculated, though in a crystal with a gap a charged one may cost less.", "An element's sites are numbered in the order in which the structure lists them.", "The remaining notes are on the crystal's structure and ground state.", "Where the moments lie on non-metals, the gap in r²SCAN can be far narrower than a hybrid functional's.", "r²SCAN can choose the wrong magnetic order, or give one to a crystal that really has none."], "caution": "The crystal's structure or ground state is in some doubt; see the notes after the results.", "structure": {"cell": {"a": 7.8, "b": 9.807, "c": 10.315}, "sites": [["In", "8j", 0.1659, 0.3049, 0], ["Zr", "4a", 0, 0, 0.25], ["F", "4d", 0.5, 0, 0], ["F", "8j", 0.1066, 0.6899, 0], ["F", "16k", 0.0978, 0.1665, 0.1453], ["F", "16k", 0.2089, 0.0734, 0.364]], "relaxed_in": "r²SCAN", "starting_structure": "a calculated one from the Alexandria database"}, "values": {"formation_energy_with_its_atom_put_in_its_element_eV": null, "element_as": null, "change_of_net_moment_muB": null}, "ground_state": {"method": "r²SCAN", "program": "dft", "energy_above_hull_meV_per_atom": 81, "magnetic_order": "ferromagnetic", "kind_of_order_is_decided_in_this_method": false}, "notes_on_the_results": {"notes": ["Its energy isn't settled. Of the 75 atoms over 5.0 Å away, it moves 14 by more than the 0.5 Å that is allowed. The largest such move is F's 1.41 Å, so the supercell may be too small for it, or the crystal unstable. The crystal itself has a lower form, into which the defect lets it relax. With the atom put back, the supercell of 112 atoms relaxes to 4 meV per atom under the crystal, or 0.43 eV in all. There F has moved furthest, by 1.40 Å, and to within 0.1 Å the space group is P2/c. In a supercell of 112 atoms that repeats every 12.5 Å, the calculation gave −0.53 eV for the vacancy on F1, against F₂ molecules. The vacancy is set against the supercell relaxed without it, which lies 0.43 eV under the undistorted crystal. The cell's net moment changed by −1.00 μB. A lone vacancy's energy in this crystal may be very different, so nothing here counts as a value. A learned potential (PET-OMat) finds the crystal itself ready to distort, as DFT does, so DFT started from the undistorted crystal. Other minima weren't looked for, and one may be lower.", "The remaining notes are on the crystal's structure and ground state.", "The magnetic order is undecided, since the lowest states are too close to rank with confidence."]}, "run_times": {"this_property": ["The learned potential PET-OMat, relaxations of a supercell with a vacancy (111 atoms, 4 defect positions): 4.4 min on 16 vCPUs (AMD EPYC).", "r²SCAN relaxation in a fixed cell, 5 runs (4 k-points, spin-polarised): from 38 s (111 atoms, 8 steps) to 13 min (111 atoms, 29 steps) on 16 vCPUs, summing to 30 min.", "r²SCAN single point, 4 runs (spin-polarised): from 9 s (28 atoms, 4×4×4 k-mesh) to 4.8 min (111 atoms, 16 k-points) on 16 vCPUs, summing to 9.2 min.", "Together these used 12 vCPU-hours.", "Its runs, timed or not, include those on the perfect crystal, but not any shared ones behind its element's energy."]}}